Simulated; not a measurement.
{"material": "AlN with Ca on 16.7% of the cation sites and Hf on 16.7% of the cation sites, as a (0001) film at -1% biaxial strain", "series": ["AlN with 8 X on cation sites and 8 Hf on cation sites, in a cell of 48 formula units, as a film at -1% strain: the element X changes", "AlN with 8 Ca on cation sites and 8 X on cation sites, in a cell of 48 formula units, as a film at -1% strain: the element X changes", "AlN with n Ca on cation sites and n Hf on cation sites, in a cell of 48 formula units, as a film at -1% strain: the number n changes", "AlN with 8 Ca on cation sites and 8 Hf on cation sites, in a cell of 48 formula units, as a film: the strain changes"], "method": "Plane-wave PAW DFT in our DFT code, with static nuclei, in a neutral periodic cell of 48 formula units, Al32Ca8Hf8N48. Structures were searched with the learned potential PET-MAD, which also proposed the steps, and relaxed on r²SCAN+rVV10's forces at the k-point (¼, ¼, ¼). Values in r²SCAN, PBEsol and LDA are each relaxed again in that functional, on its own lattice, and HSE06's are single points on the r²SCAN+rVV10 structures. Energies, gaps and charges are taken on four k-points that include Γ, after a search for lower electronic states, which also tries spin in the main method, and in the others if the gap is narrow. A gap is between the last filled and the first empty level there, a defect's included. The smooth cutoff is centred at 570 eV, or 510 eV in HSE06. The film is a bulk cell with no surfaces, whose plane is held at this strain from the same composition's stress-free wurtzite phase (positive is tensile). Its height is free. The cations are in one fixed quasi-random arrangement. Coordinations are Hoppe's effective ones, with their weighted bond lengths. The layered structure is the wurtzite's own cell, relaxed with each column's mean buckling held at zero, so it needn't be a minimum. Two cells' levels are lined up by the mean electrostatic potential at their N atoms. There is no vibrational, surface or interface energy.", "known_errors": ["The checks against measurements give mean differences, for r²SCAN+rVV10 unless another method is named. Our marks were set beforehand. A value's is in brackets, and changes between compositions or stresses have to be within 50% of their size, with 80% going the right way.", "The lattice constant a, against AlScN and GaScN films: 0.8% off on 13 values (mark 1%); the changes are 31% off; 9 of 9 go the right way. This met our marks.", "The ratio c/a, against AlScN, AlBN, GaScN and ZnMgO films: 0.9% off on 20 values (mark 1.5%); the changes are 33% off; 12 of 12 go the right way. This met our marks.", "The HSE06 gap, against AlScN, AlBN, AlYN and ZnMgO films: 12% off on 13 values (mark 10%); the changes are 39% off; 7 of 8 go the right way. This missed our marks.", "The dopant's share past which rock salt is lower than wurtzite, against where it first appears in films: 33% off on 4 values (mark 25%). This missed our marks. It's 49% against 35 to 40% in AlScN, 37% against 58% in ZnMgO, and 19% against 30% in AlCrN.", "Other dopants weren't checked, nor the effects of vacancies or strain.", "VASP's r²SCAN+rVV10 differs by 1% on 7 energies (of 339 meV per formula unit on average).", "In undoped crystals, on 33 energies (of 350 meV per formula unit on average), the differences from the RPA are 3% for r²SCAN+rVV10, 5% for r²SCAN, 9% for PBEsol, 6% for LDA and 4% for HSE06.", "A doped cell's stress-free phases are searched twice, the second time harder. So a lower form may remain.", "Another quasi-random arrangement of the dopants changed 36 energies between phases by 5% on average, and 27 meV per formula unit at most."], "energy_over_the_wurtzite_phase_meV_per_formula_unit": {"layered hexagonal (held flat)": {"r²SCAN+rVV10": 372.7, "r²SCAN": 380.8, "PBEsol": 331.4, "LDA": 330.8, "HSE06": 375.5, "methods_agree_on_the_sign": "yes"}}, "lowest_of_these": {"r²SCAN+rVV10": "wurtzite", "r²SCAN": "wurtzite", "PBEsol": "wurtzite", "LDA": "wurtzite", "HSE06": "wurtzite"}, "changes": {"from": "AlN with Ca on 16.7% of the cation sites and Hf on 16.7% of the cation sites, as a (0001) film at 0% biaxial strain", "the layered hexagonal (held flat) phase's energy over the wurtzite phase's, in meV per formula unit": {"r²SCAN+rVV10": 60.1, "r²SCAN": 59.7, "PBEsol": 58.5, "LDA": 59.9, "HSE06": 58.8, "methods_agree_on_the_sign": "yes"}, "the wurtzite phase's gap, in eV": {"r²SCAN+rVV10": 0.02, "r²SCAN": 0.02, "PBEsol": 0.02, "LDA": 0.03, "HSE06": 0.01, "methods_agree_on_the_sign": "too close to tell"}, "the wurtzite phase's last filled and first empty levels, in eV": {"HSE06": [-0.02, 0.0]}}, "phases": {"wurtzite": {"search": "PET-MAD relaxed 17 starts, of which 17 kept this phase, and r²SCAN+rVV10 refined 1.", "r²SCAN+rVV10": {"a_A": 3.265, "c_A": 5.193, "c_over_a": 1.59, "mean_u": 0.3853, "least_and_most_buckling_of_a_column_A": [0.24, 0.77], "volume_per_cation_site_A3": 23.97, "by_element": {"Al": {"coordination": 3.9, "bond_A": 1.904, "bader_charge_e": 2.49}, "Ca": {"coordination": 4.0, "bond_A": 2.269, "bader_charge_e": 1.43}, "Hf": {"coordination": 4.0, "bond_A": 2.04, "bader_charge_e": 2.29}, "N": {"coordination": 3.5, "bond_A": 1.938, "bader_charge_e": -2.28}}, "mean_stress_in_the_plane_GPa": -2.9}, "r²SCAN": {"a_A": 3.269, "c_A": 5.206}, "PBEsol": {"a_A": 3.27, "c_A": 5.19}, "LDA": {"a_A": 3.244, "c_A": 5.141}, "gap_eV": {"r²SCAN+rVV10": 2.17, "r²SCAN": 2.2, "PBEsol": 1.81, "LDA": 1.76, "HSE06": 2.95}}, "layered hexagonal (held flat)": {"r²SCAN+rVV10": {"a_A": 3.265, "c_A": 4.713, "c_over_a": 1.444, "mean_u": 0.5, "least_and_most_buckling_of_a_column_A": [0.0, 0.0], "volume_per_cation_site_A3": 21.76, "by_element": {"Al": {"coordination": 3.4, "bond_A": 1.842, "bader_charge_e": 2.5}, "Ca": {"coordination": 4.4, "bond_A": 2.213, "bader_charge_e": 1.38}, "Hf": {"coordination": 4.2, "bond_A": 2.045, "bader_charge_e": 2.32}, "N": {"coordination": 3.1, "bond_A": 1.887, "bader_charge_e": -2.29}}, "mean_stress_in_the_plane_GPa": -26.0}, "r²SCAN": {"a_A": 3.269, "c_A": 4.759}, "PBEsol": {"a_A": 3.27, "c_A": 4.659}, "LDA": {"a_A": 3.244, "c_A": 4.597}, "gap_eV": {"r²SCAN+rVV10": 1.73, "r²SCAN": 1.83, "PBEsol": 1.25, "LDA": 1.16, "HSE06": 2.41}, "last_filled_and_first_empty_levels'_shifts_from_the_wurtzite_phase_eV": {"HSE06": [0.28, -0.27]}}}, "r²SCAN+rVV10_structure_of_the_wurtzite_phase": {"cell_A": [[9.795, 0.0, 0.0], [0.0, 11.31, 0.0], [0.0, 0.0, 10.386]], "fractional_positions": {"Al": "0.9984 0.0112 0.9953; 0.1672 0.2422 0.0012; 0.0013 0.1558 0.2468; 0.9940 0.0085 0.5028; 0.1533 0.2583 0.5033; 0.9958 0.1715 0.7477; 0.1598 0.4152 0.7431; 0.9871 0.6728 0.2644; 0.1586 0.9295 0.2586; 0.9897 0.4985 0.5168; 0.9882 0.6693 0.7426; 0.1568 0.9186 0.7488; 0.3288 0.1645 0.2600; 0.5077 0.4069 0.2591; 0.5105 0.2505 0.4950; 0.3345 0.4960 0.0177; 0.5048 0.7380 0.9975; 0.5132 0.9235 0.2640; 0.5189 0.7524 0.5029; 0.5129 0.9022 0.7426; 0.8344 0.2449 0.9887; 0.6720 0.1573 0.2599; 0.6755 0.9980 0.5028; 0.8342 0.2448 0.5046; 0.6718 0.1653 0.7371; 0.8316 0.4120 0.7441; 0.6587 0.4937 0.9974; 0.8359 0.9233 0.2626; 0.6781 0.4993 0.5071; 0.8285 0.7564 0.5110; 0.6732 0.6638 0.7450; 0.8413 0.9273 0.7437", "Ca": "0.1626 0.4035 0.2438; 0.3441 0.9903 0.9960; 0.3421 0.0041 0.4911; 0.3293 0.1580 0.7335; 0.5074 0.4148 0.7495; 0.3383 0.6875 0.7628; 0.6676 0.0032 0.9906; 0.8135 0.7647 0.9828", "Hf": "0.9941 0.4971 0.9843; 0.1471 0.7571 0.0108; 0.1567 0.7546 0.4973; 0.5031 0.2520 0.0093; 0.3388 0.6740 0.2360; 0.3318 0.4935 0.4958; 0.8333 0.4074 0.2507; 0.6735 0.6668 0.2515", "N": "0.9959 0.9979 0.1878; 0.1641 0.2164 0.1808; 0.9956 0.1694 0.4342; 0.1443 0.4231 0.4575; 0.0044 0.0117 0.6840; 0.1369 0.2632 0.6831; 0.0020 0.1754 0.9361; 0.1762 0.4125 0.9533; 0.9785 0.5212 0.1821; 0.1479 0.7577 0.2142; 0.9814 0.6585 0.4481; 0.1366 0.9197 0.4352; 0.9945 0.5013 0.7052; 0.1334 0.7604 0.6873; 0.0026 0.6622 0.9231; 0.1444 0.9166 0.9346; 0.3381 0.9952 0.2332; 0.5064 0.2431 0.2118; 0.3269 0.2083 0.4380; 0.5232 0.4166 0.4421; 0.3345 0.9558 0.7078; 0.5233 0.2359 0.6672; 0.3321 0.1835 0.9494; 0.4922 0.4236 0.9707; 0.3579 0.4986 0.2070; 0.5130 0.7642 0.1857; 0.3464 0.6756 0.4404; 0.5349 0.9024 0.4386; 0.3095 0.4983 0.6835; 0.5328 0.7481 0.6746; 0.3267 0.6635 0.0006; 0.5144 0.8763 0.9189; 0.6731 0.0004 0.2127; 0.8352 0.2369 0.1805; 0.6759 0.1645 0.4402; 0.8359 0.4120 0.4484; 0.6735 0.0002 0.6881; 0.8351 0.2504 0.6872; 0.6723 0.1904 0.9193; 0.8180 0.4095 0.9368; 0.6630 0.4899 0.1875; 0.8392 0.7614 0.2107; 0.6759 0.6613 0.4455; 0.8389 0.9181 0.4497; 0.6977 0.5106 0.6812; 0.8324 0.7561 0.6965; 0.6405 0.6410 0.9295; 0.8583 0.9410 0.9168"}}, "run_times": ["one phase's search with PET-MAD, and its r²SCAN+rVV10 relaxations in our DFT code, 2 runs (96 atoms): 187 to 205 s each on 8 vCPUs (AMD EPYC).", "one phase's r²SCAN+rVV10 relaxations in our DFT code as a clamped film, with starts and steps from PET-MAD (96 atoms): 134 s on 8 vCPUs (AMD EPYC).", "one route's r²SCAN+rVV10 relaxations and elastic bands in our DFT code, with starts and steps from PET-MAD (96 atoms): 1,010 s on 8 vCPUs (AMD EPYC 9755).", "r²SCAN+rVV10 single points in our DFT code, with a search for lower electronic states and Bader charges (96 atoms): 558 s on 8 vCPUs (AMD EPYC 9755).", "the phases, bands and saddle relaxed again in r²SCAN, in our DFT code, with steps from PET-MAD (96 atoms): 749 s on 8 vCPUs (AMD EPYC 9755).", "r²SCAN single points in our DFT code, with a search for lower electronic states (96 atoms): 250 s on 8 vCPUs (AMD EPYC 9755).", "the phases, bands and saddle relaxed again in PBEsol, in our DFT code, with steps from PET-MAD (96 atoms): 1,098 s on 8 vCPUs (AMD EPYC 9755).", "PBEsol single points in our DFT code, with a search for lower electronic states (96 atoms): 68 s on 8 vCPUs (AMD EPYC 9755).", "the phases, bands and saddle relaxed again in LDA, in our DFT code, with steps from PET-MAD (96 atoms): 1,218 s on 8 vCPUs (AMD EPYC 9755).", "LDA single points in our DFT code, with a search for lower electronic states (96 atoms): 76 s on 8 vCPUs (AMD EPYC 9755).", "HSE06 single points in our DFT code, with a search for lower electronic states (96 atoms): 45 s on one H100."]}